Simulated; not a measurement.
{"formula": "CaLa2Fe3O9", "space_group": "Pnma", "property": "magnetic ground state among collinear orders", "method": {"name": "r²SCAN+U (U = 2.5 eV on Fe)", "program": "dft", "known_error": "On oxides and halides with a U in our tests, it told rightly whether a magnet has a net moment or is an antiferromagnet in 158 of 184, missed measured ordered moments by 0.3 μB on average, and gave an order to 10 of 11 that really have none. Its competing phases and elements may have used any of our builds. Put on one zero, their energies agreed within 0.13 meV per atom in nine of ten, but about one magnetic run in fifty ended in another state."}, "notes": ["The moments are spins alone, and a site's is that within a sphere whose radius is about 0.4 of its atom's shortest bond.", "A label such as Fe1 counts that element's sites, in the structure's order.", "In our tests on oxides, the gap in r²SCAN with a U missed measured ones by 0.5 eV on average, and was about as often too wide as too narrow."], "caution": "Some of these results are doubtful; see the notes after them.", "values": {"magnetic_order": "antiferromagnetic", "kind_of_order_is_decided_in_this_method": true, "net_moment_μB_per_formula_unit": 0.0, "site_moments_μB": {"Fe1": [3.82, -3.82, 3.24, -3.24], "Fe2": [3.9, -3.9, 3.78, -3.78], "O1": [0.05, -0.05], "O4": [0.05, -0.05, 0.02, -0.02], "O5": [0.03, -0.03]}, "list_of_orders": [{"order": "spins opposed in all of the Fe2–Fe2 pairs at 3.86 Å, all of the Fe1–Fe1 pairs at 3.89 Å, none of the Fe1–Fe2 pairs at 3.89 Å and all of the Fe2–Fe2 pairs at 3.91 Å", "energy_meV_per_magnetic_atom": -40}, {"order": "spins opposed in 2/3 of the Fe2–Fe2 pairs at 3.86 Å, all of the Fe1–Fe1 pairs at 3.89 Å, half of the Fe1–Fe2 pairs at 3.89 Å and all of the Fe2–Fe2 pairs at 3.91 Å", "energy_meV_per_magnetic_atom": -35}, {"order": "spins opposed in 1/3 of the Fe2–Fe2 pairs at 3.86 Å, all of the Fe1–Fe1 pairs at 3.89 Å, half of the Fe1–Fe2 pairs at 3.89 Å and all of the Fe2–Fe2 pairs at 3.91 Å", "energy_meV_per_magnetic_atom": -32}, {"order": "the ground state's order (spins opposed in all of the Fe2–Fe2 pairs at 3.86 Å, none of the Fe1–Fe1 pairs at 3.89 Å, half of the Fe1–Fe2 pairs at 3.89 Å and all of the Fe2–Fe2 pairs at 3.91 Å)", "energy_meV_per_magnetic_atom": -24}, {"order": "parallel spins", "energy_meV_per_magnetic_atom": 0}, {"order": "spins opposed in all of the Fe2–Fe2 pairs at 3.86 Å, all of the Fe1–Fe1 pairs at 3.89 Å, all of the Fe1–Fe2 pairs at 3.89 Å and all of the Fe2–Fe2 pairs at 3.91 Å", "energy_meV_per_magnetic_atom": 31}]}, "structure": {"cell": {"a": 16.58, "b": 7.74, "c": 5.49}, "sites": [["Ca", "4c", 0.153, 0.25, 0.0056], ["La", "4c", 0.3224, 0.25, 0.49], ["La", "4c", 0.4927, 0.25, 0.0045], ["Fe", "4a", 0, 0, 0], ["Fe", "8d", 0.1692, 0.0018, 0.4949], ["O", "4c", 0.0025, 0.25, 0.9386], ["O", "4c", 0.1695, 0.25, 0.5774], ["O", "4c", 0.3432, 0.25, 0.9262], ["O", "8d", 0.0707, 0.0334, 0.2738], ["O", "8d", 0.0909, 0.5355, 0.7794], ["O", "8d", 0.2371, 0.0435, 0.206]], "relaxed_in": "r²SCAN+U (U = 2.5 eV on Fe)", "starting_structure": "a calculated one from the Materials Project"}, "ground_state": {"method": "r²SCAN+U", "program": "dft", "energy_above_hull_meV_per_atom": 3}, "notes_on_the_results": {"notes": ["By their coarse meshes of k-points, the list's energies can be several meV off.", "Spins are opposed in all of the Fe2–Fe2 pairs at 3.84 Å and in none of the Fe1–Fe1 pairs at 3.87 Å. The pairs that O bridges at over 140° are Fe–O–Fe at 3.84 to 3.94 Å (153 to 160°), 2/3 opposed.", "This is the lowest state found from 47 collinear starts. The list's distances and energies, per Fe, are from rougher runs with fewer k-points, on the structure relaxed from parallel spins. With the two compared states relaxed and with the full k-points, this state lies 73 meV per Fe below parallel spins. The order that is lowest in the list ends 3.4 meV per Fe above this one. The list leaves out further states, from −31 up.", "In its magnetic order, a distortion shifts atoms by up to 0.06 Å, which is averaged out in the structure that is given. Before that averaging, half of Fe1 has 6 O (2 at 1.96, 2 at 1.98 and 2 at 2.02 Å) and half has 6 O (2 at 1.89, 2 at 1.91 and 2 at 1.93 Å); half of Fe2 has 6 O at 1.98 to 2.03 Å and half has 6 O at 1.94 to 2.09 Å.", "The electrons with a U may settle in several states, and this is the lowest that a search found in this cell."]}}